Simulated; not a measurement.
{"material": "amorphous B₄₂Al₃₉Ba₁₉ oxide", "family": "silicate glasses and oxynitrides", "design": {"base": "B", "second": "Al", "second_percent": 39, "third": "Ba", "third_percent": 19, "fourth": null, "fourth_percent": 0, "nitrogen": 0}, "nominal_atomic_percent": {"Al": 16.22, "B": 17.46, "Ba": 7.9, "O": 58.42}, "method": "One cell of this glass, which learned potentials quenched from the melt and DFT then relaxed. One cell's values scatter about the glass's. Springs kept the hot anions from pairing. So fast a quench leaves more disorder than a real glass has, and the composition may really crystallise or unmix. VASP then calculated the cells in r²SCAN+rVV10 at one k-point, without spin. A cell counts as relaxed if no force is over 0.15 eV/Å. A learned potential proposes how the ions follow a strain or a field, and directions in which it slides are pinned. That can leave one cell's modulus a fifth too high. The moduli are Voigt's averages, an upper bound. Neighbours are counted within 1.32 times the cation's usual distance to its three nearest anions, and their means are over the cations. The mean bond length averages each kind of bond's median. The formation energy is from the elements' crystals and molecules, whose runs had their own cutoff and k-meshes, with no correction. The electrons' responses are plain r²SCAN's. The spectrum is of independent electrons on a finer mesh, with the empty bands raised by HSE06's shift. Tauc's line is fitted where α is 30,000 to 200,000 per cm, and no gap is given where it ends well below the cells' lowest transitions. The index is at 633 nm, from ε∞ in a finite field, with that spectrum's dispersion.", "check_against_measurements": {"summary": "Against measurements on dense films and bulk glasses of oxides and oxynitrides, this method's mean error, and its root-mean-square error in a change, were: density 1% low and 5% (45 cases); Young's modulus 18% low and 21% (29 cases); index 1% high and 3% (34 cases); dielectric constant κ 3% low and 37% (76 cases); Tauc gap 13% low and 23% (31 cases, and 1 with no value). Over amorphous materials of all sorts, they were 1% high and 2% for 50 bond lengths, and 1% high and 13% for 53 coordination numbers. No formation energy or thermal conductivity was compared.", "properties": {"density": {"bar": "met", "least_change_taken_as_resolved": "12%"}, "Young's modulus": {"bar": "missed, with an error in a change of 21% (23% among films), against a bar of 11% and 64% for predicting no change", "least_change_taken_as_resolved": "26%"}, "refractive index": {"bar": "missed, with an error in a change of 4.1% among films, against a bar of 3.5% and 19% for predicting no change", "least_change_taken_as_resolved": "7%"}, "dielectric constant κ": {"bar": "missed, with an error in a change of 37% (45% among films), against a bar of 15% and 90% for predicting no change", "least_change_taken_as_resolved": "57%"}, "Tauc gap": {"bar": "missed, with an error in a change of 23%, against a bar of 9% and 39% for predicting no change", "least_change_taken_as_resolved": "26%"}, "mean bond length": {"bar": "missed, with an error in a change of 2.7% among films, against a bar of 2% and 22% for predicting no change", "least_change_taken_as_resolved": "4%"}, "mean coordination number": {"bar": "missed, with an error in a change of 13% (15% among films), against a bar of 10% and 69% for predicting no change", "least_change_taken_as_resolved": "17%"}}}, "atoms_in_the_cell": {"Al": 17, "B": 17, "Ba": 8, "O": 59}, "density_g_per_cm3": 3.286, "youngs_modulus_gpa": 55.936, "mean_coordination": 4.405, "mean_bond_length_angstrom": 1.983, "formation_energy_ev_per_atom": -3.012, "bulk_modulus_gpa": 46.223, "shear_modulus_gpa": 21.542, "failures": [], "structure_from_the_learned_potential": {"cubic_cell_side_angstrom": 11.137, "positions_angstrom": {"Al": [[9.657, 6.224, 0.788], [5.053, 3.203, 0.882], [1.068, 2.768, 4.697], [2.453, 10.39, 4.427], [7.069, 0.11, 4.215], [8.294, 8.504, 0.297], [2.814, 7.978, 0.493], [1.713, 8.614, 9.088], [10.286, 10.884, 4.813], [10.118, 4.047, 2.774], [9.37, 2.29, 4.938], [5.71, 9.166, 0.985], [7.507, 5.822, 5.061], [5.066, 4.986, 9.181], [2.747, 1.517, 2.328], [9.565, 8.361, 3.12], [0.088, 9.114, 6.525]], "B": [[5.38, 0.722, 10.873], [8.624, 3.138, 7.512], [3.693, 8.629, 2.98], [3.928, 10.011, 10.039], [10.233, 6.867, 5.237], [7.459, 10.932, 1.435], [6.453, 3.74, 7.116], [2.474, 4.256, 6.546], [4.813, 0.283, 5.862], [7.383, 4.707, 2.321], [2.776, 6.041, 8.254], [7.034, 6.728, 10.505], [7.159, 8.342, 4.686], [3.752, 5.176, 0.539], [8.824, 10.99, 10.439], [0.778, 2.777, 0.936], [0.35, 4.95, 0.409]], "Ba": [[4.579, 8.299, 6.615], [1.951, 5.91, 3.496], [0.266, 10.529, 1.172], [4.971, 3.374, 4.133], [2.251, 0.708, 7.736], [10.753, 5.219, 7.853], [8.375, 2.886, 10.916], [7.825, 11.032, 7.47]], "O": [[1.218, 3.909, 0.237], [5.399, 3.82, 7.957], [6.064, 10.882, 0.424], [8.704, 5.035, 1.798], [3.258, 9.546, 8.957], [8.763, 9.635, 10.19], [0.162, 4.146, 4.112], [6.627, 7.332, 5.489], [3.443, 0.252, 5.511], [6.945, 5.25, 3.476], [7.322, 2.635, 7.246], [11.038, 7.371, 6.258], [8.578, 0.703, 4.95], [6.594, 3.903, 1.537], [3.384, 8.852, 4.318], [8.031, 7.906, 3.758], [0.013, 5.438, 1.679], [0.959, 10.124, 5.311], [10.112, 10.002, 3.295], [9.736, 9.92, 6.211], [9.59, 2.911, 6.576], [10.677, 2.82, 1.521], [2.634, 8.186, 2.205], [8.417, 6.791, 10.708], [9.663, 7.928, 1.38], [4.092, 6.273, 8.47], [6.472, 5.737, 9.855], [9.178, 0.754, 9.528], [6.694, 4.621, 6.103], [2.306, 11.029, 2.83], [1.856, 7.025, 8.367], [4.329, 4.326, 10.682], [1.58, 1.686, 0.958], [5.699, 0.923, 5.013], [8.825, 3.252, 3.646], [6.475, 7.88, 11.062], [4.34, 1.96, 1.862], [10.994, 1.448, 4.763], [3.139, 4.92, 5.604], [7.145, 0.491, 2.554], [7.466, 9.478, 1.542], [1.741, 3.083, 6.352], [6.813, 9.635, 4.918], [2.407, 2.607, 3.636], [9.197, 6.04, 5.573], [3.137, 6.32, 0.173], [4.329, 0.196, 10.064], [10.592, 7.193, 3.954], [8.542, 0.306, 0.62], [8.84, 3.838, 8.624], [10.7, 5.5, 10.595], [3.953, 4.679, 1.772], [4.937, 8.761, 2.49], [0.772, 9.587, 8.046], [5.765, 2.005, 10.805], [2.325, 4.768, 7.867], [1.426, 8.585, 10.794], [4.122, 9.157, 11.12], [5.147, 10.857, 7.038]]}}, "structure_relaxed_by_dft": {"cubic_cell_side_angstrom": 11.071, "positions_angstrom": {"Al": [[9.655, 6.184, 0.771], [5.043, 3.205, 0.879], [1.06, 2.733, 4.681], [2.423, 10.314, 4.386], [6.979, 0.124, 4.217], [8.253, 8.415, 0.245], [2.748, 7.902, 0.459], [1.697, 8.618, 8.982], [10.186, 10.816, 4.758], [10.095, 4.008, 2.736], [9.289, 2.289, 4.891], [5.687, 9.049, 0.976], [7.438, 5.787, 5.096], [5.013, 4.908, 9.092], [2.769, 1.48, 2.293], [9.419, 8.335, 3.074], [0.107, 9.096, 6.446]], "B": [[5.359, 0.721, 10.852], [8.607, 3.116, 7.515], [3.673, 8.546, 2.956], [3.902, 9.946, 10.022], [10.148, 6.861, 5.2], [7.418, 10.823, 1.425], [6.401, 3.644, 7.108], [2.464, 4.247, 6.528], [4.755, 0.338, 5.86], [7.371, 4.693, 2.336], [2.775, 6.029, 8.2], [7.001, 6.623, 10.392], [7.045, 8.309, 4.717], [3.664, 5.122, 0.52], [8.792, 10.907, 10.362], [0.819, 2.736, 0.883], [0.428, 4.943, 0.356]], "Ba": [[4.504, 8.339, 6.623], [1.867, 5.979, 3.559], [0.26, 10.47, 1.187], [4.89, 3.432, 4.112], [2.557, 0.898, 7.895], [10.696, 5.243, 7.791], [8.365, 2.845, 10.907], [7.786, 10.916, 7.457]], "O": [[1.229, 3.854, 0.142], [5.275, 3.703, 7.876], [6.054, 10.781, 0.415], [8.692, 5.023, 1.796], [3.272, 9.508, 8.907], [8.682, 9.558, 10.068], [0.154, 4.123, 4.112], [6.535, 7.284, 5.525], [3.392, 0.187, 5.522], [6.932, 5.236, 3.494], [7.295, 2.581, 7.329], [11.024, 7.346, 6.177], [8.483, 0.712, 4.953], [6.56, 3.927, 1.532], [3.346, 8.764, 4.294], [7.916, 7.901, 3.778], [0.064, 5.368, 1.65], [0.884, 10.027, 5.14], [9.949, 9.976, 3.228], [9.646, 9.822, 6.143], [9.505, 2.965, 6.502], [10.669, 2.767, 1.506], [2.608, 8.125, 2.168], [8.383, 6.696, 10.624], [9.613, 7.88, 1.345], [4.095, 6.248, 8.416], [6.458, 5.633, 9.717], [9.161, 0.756, 9.477], [6.684, 4.541, 6.117], [2.353, 10.924, 2.773], [1.871, 7.035, 8.257], [4.287, 4.282, 10.603], [1.634, 1.651, 0.896], [5.61, 0.973, 4.975], [8.767, 3.204, 3.552], [6.433, 7.789, 10.928], [4.36, 1.934, 1.844], [10.898, 1.439, 4.719], [3.107, 4.952, 5.594], [7.087, 0.437, 2.547], [7.435, 9.357, 1.516], [1.765, 3.057, 6.319], [6.671, 9.602, 4.966], [2.383, 2.55, 3.604], [9.116, 6.054, 5.599], [2.998, 6.235, 0.133], [4.258, 0.213, 10.094], [10.455, 7.159, 3.893], [8.522, 0.259, 0.623], [8.877, 3.78, 8.639], [10.743, 5.575, 10.496], [3.899, 4.649, 1.759], [4.932, 8.633, 2.486], [0.833, 9.627, 7.921], [5.772, 1.995, 10.749], [2.316, 4.741, 7.86], [1.401, 8.585, 10.685], [4.096, 9.062, 0.001], [5.092, 10.967, 7.092]]}}, "run_times": ["melt and quench on the learned potential PET-MAD-S 1.6 (with VASP's single points, to correct its pressure), 6 runs (101 atoms): 6,813 to 8,080 s each on 4 vCPUs (AMD EPYC).", "r²SCAN+rVV10 relaxation in VASP, 6 runs (101 atoms): 291 to 1,175 s each on 16 vCPUs (AMD EPYC, Intel Xeon).", "r²SCAN response to a field in VASP, 4 runs (101 atoms): 963 to 2,046 s each on 16 vCPUs (AMD EPYC).", "r²SCAN response to a field in VASP (again, by damped steps, as the Born charges had missed their sum rule) (101 atoms): 2,017 s on 16 vCPUs (AMD EPYC).", "r²SCAN+rVV10 force constants in VASP, 4 runs (101 atoms): 517 to 756 s each on 16 vCPUs (AMD EPYC, Intel Xeon).", "r²SCAN+rVV10 elastic constants in VASP, 6 runs (101 atoms): 705 to 1,440 s each on 16 vCPUs (AMD EPYC, Intel Xeon).", "HSE06 levels in VASP, 4 runs (101 atoms): 145 to 214 s each on 16 vCPUs (AMD EPYC, Intel Xeon).", "r²SCAN optical spectrum in VASP, 4 runs (101 atoms): 682 to 865 s each on 16 vCPUs (AMD EPYC)."]}